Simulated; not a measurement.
{"step": "N–H + H′₂ → N–H′ + HH′", "site": "a dangling bond on N, backed by three Ga", "place": "0.9 Å into the Al₀.₂₅Ga₀.₇₅N from interface 2, the N face, (000-1), of Al₀.₂₅Ga₀.₇₅N under Si₃N₄", "stack": "Si₃N₄ on the polar faces of Al₀.₂₅Ga₀.₇₅N", "series": ["the step X–H + H′₂ → X–H′ + HH′ (X is the site's own atom), at the dangling bonds in a stack of Si₃N₄ on the polar faces of Al₀.₂₅Ga₀.₇₅N"], "model": "The clean cell has 292 atoms and is 11.5 × 11.5 Å in the plane. It repeats 12 Å of Al₀.₂₅Ga₀.₇₅N and 11 Å of amorphous Si₃N₄, with no vacuum. In the plane the Al₀.₂₅Ga₀.₇₅N has r²SCAN's lattice constant of GaN (a = 3.184 Å). About a quarter of each plane's cations are Al, at random, but its band edges are an ordered alloy's. The film is one small network of about 3.0 g/cm³, which stands in for the glass. 10% of its atoms are H, which its band edges and permittivity leave out. Interface 1 has ten Ga–N and three Al–N bonds to the film. Interface 2 has seven N–Si bonds to the film, with three threefold N atoms left unbonded to it. Both faces' bonding was chosen by counting electrons, to fill every bond and to offset the crystal's polarisation. In r²SCAN the highest filled level, which lies mostly on N in the film, is 0.5 eV over the channel's valence edge. The cell has one twofold N atom, five fourfold N atoms and one fivefold Si atom. The cell has the bonds of a model of Si₃N₄ on the polar faces of GaN. That is one of 48 networks that were annealed by switching bonds under a model of springs, with 21 H atoms on chosen sorts of site. The learned potential PET-MAD relaxed the lowest, and r²SCAN chose among eight for a low energy, a clean gap, a small field in the channel and a usual density. The cell was aged until 47 anneals and pushes with PET-MAD proposed nothing that r²SCAN put 0.01 eV lower. r²SCAN then relaxed its atoms and its period. A real interface has many local structures, and this is only one.", "method": "Plane-wave PAW DFT in our DFT code, with waves that fade out about a cutoff of 510 eV and end at 561, the one k-point (¼, ¼, ¼) and 0.01 eV of Gaussian smearing. A model of springs sketched routes for this step, with its possible partners and the sides from which they meet. PET-MAD and another learned potential followed those, and proposed 2 routes. The meta-GGA r²SCAN took a single point at each one's top, and relaxed the ends of each, with all atoms free in a fixed lattice. It ran a climbing-image nudged elastic band of five inner images on 2 of them, and the one with about the lowest top is given, with a preference for the named bonds and for low ends. The screened hybrid HSE06 then relaxed that route's ends and band again. The values in the double range-separated hybrid HISS are single points on HSE06's structures. The values in r²SCAN+rVV10 and the GGA RPBE are single points on r²SCAN's structures. The periodic images of each stage's fitted dipole are removed by this study's own model of layered dielectrics. Every functional's start, top and end were solved with a search for lower electronic states. This is one step at one site of one model, and another mechanism can be lower. The energies have no vibrations, tunnelling or temperature.", "known_errors": "Against 10 measured activation energies of H₂'s reaction with dangling bonds and of the H's loss, with zero-point terms, HSE06 was 0.35 eV off on average (16% of their size). That missed our marks, but beat predicting no change between like cases. The others' mean misses were: HISS 0.36 eV (17%), r²SCAN 0.39 eV (18%). At the Si and Ge of a channel, its barriers counted from H₂ in the gas were on average 0.33 eV too low (21%), and its energies to free an H atom 0.48 eV too high (18%). Some of the measured barriers count from H₂ dissolved in the oxide, which could move that first error by 0.1 eV (6%) either way. Those are all in Si, SiGe, SiC or SiO₂, and no other material's, passivant's or step's energy was checked. In 162 cases drawn at random, a wider search from another seed found a top over 0.1 eV lower in r²SCAN for 11, by up to 1.05 eV (65% of its barrier). In 124 cases, VASP's r²SCAN barrier on the same structures differed by 0.01 eV on average (0.9%).", "notes": ["In HSE06 and r²SCAN the program warned that an end may lie above its minimum, which would make the barrier from it too low.", "In HSE06 the path passes a well of at least 0.72 eV, so it is more than one step, and only one of its tops was climbed.", "In HSE06 the path dips at least 0.57 eV under its end on that side of the top, so the barrier from that dip is higher.", "In r²SCAN the path passes a well of at least 0.66 eV, so it is more than one step, and only one of its tops was climbed.", "In r²SCAN the path dips at least 0.52 eV under its end on that side of the top, so the barrier from that dip is higher."], "conventions": "The reaction energy is the end's less the start's. Each is this route's own local minimum, with the reactants or the products side by side, and their lowest form can lie well under it. Atoms keep their numbers in the clean stack, but for added ones and the site's own H, which follow those, and z runs across the layers. Each near atom is given in one periodic image, so a bond may cross the cell's edge. An IAO charge is an atom's charge in our DFT code's intrinsic atomic orbitals.", "bonds_in_HSE06": {"broken": ["N13–H293", "H294–H295"], "formed": ["N13–H294", "H293–H295"]}, "barrier_eV": {"HSE06": 0.84, "HISS": 0.95, "r²SCAN": 0.86, "r²SCAN+rVV10": 0.86, "RPBE": 0.82}, "reverse_barrier_eV": {"HSE06": 0.84, "HISS": 0.95, "r²SCAN": 0.86, "r²SCAN+rVV10": 0.86, "RPBE": 0.82}, "reaction_energy_eV": {"HSE06": 0.0, "HISS": 0.0, "r²SCAN": 0.0, "r²SCAN+rVV10": 0.0, "RPBE": 0.0}, "eV over the neutral passivated site alone and H₂ in the gas": {"start": {"HSE06": 0.88, "HISS": 0.81, "r²SCAN": 0.83, "r²SCAN+rVV10": 0.72, "RPBE": 1.22}, "top": {"HSE06": 1.72, "HISS": 1.76, "r²SCAN": 1.7, "r²SCAN+rVV10": 1.58, "RPBE": 2.04}, "end": {"HSE06": 0.88, "HISS": 0.81, "r²SCAN": 0.83, "r²SCAN+rVV10": 0.72, "RPBE": 1.22}}, "agreement_of_the_functionals": {"spread_of_the_barrier": "0.13 eV, or 15% of HSE06's barrier", "all_give_the_reaction_energy_one_sign": true}, "paths": {"HSE06": {"distance_along_it_angstrom": [0.0, 1.57, 3.16, 4.44, 6.2, 7.62, 8.7], "uncorrected_energy_eV": [0.0, 0.84, -0.57, 0.12, 0.15, 0.02, 0.0], "lengths_angstrom": {"N13–H293": [1.02, 1.02, 1.04, 1.93, 2.6, 2.77, 3.05], "N13–H294": [2.73, 2.53, 2.42, 2.21, 2.06, 1.02, 1.02], "H293–H295": [2.32, 1.56, 1.45, 0.76, 0.74, 0.74, 0.74], "H294–H295": [0.74, 0.99, 2.37, 2.47, 2.72, 2.58, 1.98]}}, "r²SCAN": {"distance_along_it_angstrom": [0.0, 1.56, 3.28, 4.49, 6.26, 7.74, 8.8], "uncorrected_energy_eV": [0.0, 0.86, -0.52, 0.13, 0.14, 0.01, 0.0], "lengths_angstrom": {"N13–H293": [1.02, 1.02, 1.04, 1.88, 2.55, 2.74, 3.02], "N13–H294": [2.72, 2.53, 2.52, 2.23, 2.05, 1.02, 1.02], "H293–H295": [2.31, 1.55, 1.43, 0.77, 0.74, 0.74, 0.74], "H294–H295": [0.74, 0.99, 2.49, 2.46, 2.69, 2.46, 1.95]}}}, "hydrogen's_vibrations_in_r²SCAN": {"moving_atoms_with_all_others_held": ["H293", "H294", "H295"], "harmonic_modes_per_cm": {"start": [323, 468, 550, 637, 782, 859, 982, 3339, 4317], "top": ["1222i", 703, 855, 952, 1023, 1304, 1756, 1861, 3246], "end": [315, 457, 546, 626, 781, 859, 981, 3340, 4327]}, "zero_point_energy_to_add_eV": {"barrier": {"H": -0.035, "D": -0.024}, "reverse_barrier": {"H": -0.033, "D": -0.023}, "reaction_energy": {"H": -0.002, "D": -0.001}}}, "rates": {"about": "Estimates as (kT/h) exp(−barrier/kT), with any zero-point term above, and with no entropy or tunnelling. They are for atoms that already lie as at that end, so the supply of a reactant isn't in them. A barrier under 0.15 eV has none, nor has a path with no top between its ends, or an end that is held or that lies over a dip. The isotope ratio is from the harmonic partition functions of the modes above. An error of 0.1 eV is a factor of 18 at 125 °C, and of 6 at 400 °C.", "forward at 125 °C": {"log10_per_second": {"HSE06": 2.7, "HISS": 1.3, "r²SCAN": 2.5, "r²SCAN+rVV10": 2.5, "RPBE": 3.0}, "spread_in_decades": 1.7, "rate_over_that_with_D_for_every_moving_H": 2.2}, "forward at 400 °C": {"log10_per_second": {"HSE06": 7.1, "HISS": 6.3, "r²SCAN": 7.0, "r²SCAN+rVV10": 7.0, "RPBE": 7.3}, "spread_in_decades": 1.0, "rate_over_that_with_D_for_every_moving_H": 2.1}}, "electrons_in_HSE06": {"gap of Al₀.₂₅Ga₀.₇₅N, eV": 3.72, "start": {"iao_charges": {"H293": 0.3, "H294": -0.01, "H295": -0.01, "N13": -0.82}}, "top": {"iao_charges": {"H293": 0.29, "H294": 0.19, "H295": -0.22, "N13": -0.82}, "localised orbitals over the valence edge of Al₀.₂₅Ga₀.₇₅N": [{"eV": 0.75, "spin": "both", "filling": 1.0, "largest_shares": {"N173": 0.25, "H295": 0.17, "N252": 0.07, "H294": 0.06}}]}, "end": {"iao_charges": {"H293": -0.01, "H294": 0.3, "H295": -0.01, "N13": -0.82}}}, "ends_in_HSE06": {"start": [{"atom": "H293", "bonds_angstrom": {"N13": 1.017}}, {"atom": "H294", "bonds_angstrom": {"H295": 0.743}}, {"atom": "H295", "bonds_angstrom": {"H294": 0.743}}, {"atom": "N13", "bonds_angstrom": {"H293": 1.017, "Ga27": 1.931, "Ga26": 1.936, "Ga29": 1.945}, "bond_angles_degrees": [102.6, 103.0, 110.6, 110.7, 114.3, 114.6]}], "end": [{"atom": "H293", "bonds_angstrom": {"H295": 0.743}}, {"atom": "H294", "bonds_angstrom": {"N13": 1.017}}, {"atom": "H295", "bonds_angstrom": {"H293": 0.743}}, {"atom": "N13", "bonds_angstrom": {"H294": 1.017, "Ga27": 1.931, "Ga26": 1.936, "Ga29": 1.945}, "bond_angles_degrees": [102.6, 103.1, 110.6, 110.7, 114.3, 114.6]}]}, "near_atoms_in_HSE06_angstrom": {"start": {"H295": [-1.13, 0.38, -0.03], "H294": [-0.7, 0.96, 0.14], "H293": [0.79, 0.33, 1.28], "Si230": [1.55, 0.51, -1.11], "H168": [-1.96, -0.93, -0.04], "N173": [1.16, 1.95, -0.31], "N252": [0.34, -0.03, -2.3], "N13": [0.83, 0.23, 2.29], "N246": [2.36, -0.87, -0.2], "Si167": [-1.46, -2.23, 0.39], "H163": [-2.23, 0.95, 1.3], "Si212": [-0.67, 1.22, -2.86], "Ga26": [0.35, -1.57, 2.82], "Ga27": [-0.5, 1.49, 2.91], "N11": [-2.26, 0.9, 2.32], "Si204": [0.12, 3.23, -0.69], "N271": [-2.28, 1.01, -2.32], "H161": [-0.2, 3.16, 1.37], "N263": [-1.62, 3.25, -0.18], "N237": [-0.53, 2.84, -2.26], "Ga29": [2.66, 0.72, 2.7], "N44": [2.62, 0.7, 4.66], "Ga58": [0.85, 0.2, 5.34]}, "top, those over 0.1 Å from the start": {"H295": [0.0, 0.0, 0.0], "H294": [0.2, 0.97, 0.05], "H293": [0.77, 0.15, 1.35], "Si230": [1.44, 0.42, -1.08], "H168": [-1.85, -0.83, -0.02], "N173": [1.04, 1.96, -0.3]}, "end, those over 0.1 Å from the start": {"H295": [-0.7, 0.96, 0.14], "H294": [0.79, 0.33, 1.28], "H293": [-1.14, 0.39, -0.03]}}, "other_routes_in_r²SCAN": ["Its top lies 0.00 eV over the given one's, and in it N173–H293 also breaks and N13–H293 doesn't change as named."], "run_times": ["r²SCAN relaxation in our DFT code (292 atoms): 58 s on 16 vCPUs (AMD EPYC).", "r²SCAN single point with a search for lower states in our DFT code, 4 runs (292 to 294 atoms): 137 to 486 s each on 16 vCPUs (AMD EPYC, Intel Xeon).", "sketches of the reaction's routes from a model of springs: 3 s on 2 vCPUs (Intel Xeon).", "searches for saddles and their ends with a learned potential, and not DFT (294 atoms): 63 s on one shared H100.", "r²SCAN single point in our DFT code, 2 runs (294 atoms): 39 to 86 s each on 16 vCPUs (AMD EPYC 9R45, Intel Xeon).", "r²SCAN relaxation of a reaction's end in our DFT code, 6 runs (294 atoms): 93 to 214 s each on 16 vCPUs (Intel Xeon).", "search of the reaction's routes with the learned potential PET-MAD (294 atoms): 1,005 s on 16 vCPUs (Intel Xeon).", "r²SCAN elastic band in our DFT code, 2 runs (294 atoms): 1,802 to 2,512 s each on 16 vCPUs (Intel Xeon).", "HSE06 relaxation in our DFT code (292 atoms): 342 s on 16 vCPUs (AMD EPYC).", "HSE06 single point with a search for lower states in our DFT code (292 atoms): 37 s on one H200.", "HSE06 relaxation of a reaction's end in our DFT code, 2 runs (294 atoms): 476 to 495 s each on 16 vCPUs (Intel Xeon).", "HSE06 elastic band in our DFT code (294 atoms): 3,321 s on 32 vCPUs (Intel Xeon).", "HSE06 single point with a search for lower states in our DFT code, 3 runs (294 atoms): 36 s each on one H100.", "HISS single point with a search for lower states in our DFT code, 3 runs (294 atoms): 49 to 50 s each on one H100.", "HISS single point with a search for lower states in our DFT code (292 atoms): 59 s on one H200.", "RPBE single point with a search for lower states in our DFT code, 4 runs (292 to 294 atoms): 109 to 317 s each on 16 vCPUs (AMD EPYC, Intel Xeon).", "r²SCAN+rVV10 single point with a search for lower states in our DFT code, 4 runs (292 to 294 atoms): 182 to 250 s each on 16 vCPUs (AMD EPYC 9755, Intel Xeon).", "r²SCAN displacements of hydrogen in our DFT code, 3 runs (294 atoms): 623 to 1,059 s each on 16 vCPUs (Intel Xeon)."]}